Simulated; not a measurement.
{"formula": "Na2CoCuH6", "space_group": "P-3m1", "property": "Bader charges", "method": {"name": "r²SCAN, with Bader's analysis of the density", "program": "our DFT code", "known_error": "In our tests on over 100 crystals, our DFT code's and VASP's mean charges of an element differed by 0.01 e in the median, and by about 0.3 e at most, in perchlorates, where our DFT code's match a calculation with all the electrons."}, "notes": ["A Bader charge is not an oxidation state: in a salt it's usually smaller, and in an alloy it also counts how the atoms share the space.", "Our own script averages the atoms' charges, and gives any maximum of the density on a bond between two like atoms of a non-metal or metalloid to those atoms."], "values": {"mean_charges_e": {"Na": 0.86, "Co": 0.32, "Cu": 0.35, "H": -0.4}, "mean_basin_volumes_Å3": {"Na": 9.7, "Co": 11.1, "Cu": 16.8, "H": 8.9}}, "structure": {"cell": {"a": 4.999, "c": 4.649}, "sites": [["Na", "2d", "1/3", "2/3", 0.1898], ["Co", "1a", 0, 0, 0], ["Cu", "1b", 0, 0, 0.5], ["H", "6i", 0.1431, 0.8569, 0.7972]], "relaxed_in": "r²SCAN", "starting_structure": "a calculated one from the Alexandria database"}, "ground_state": {"method": "r²SCAN", "program": "our DFT code", "energy_above_hull_meV_per_atom": 0, "magnetic_order": "none"}, "notes_on_the_results": {"notes": ["The remaining notes are on the crystal's structure and ground state.", "At its size, the gap in r²SCAN is typically 20 to 40% too narrow, by our tests, and can be under half the real one."]}, "run_times": {"this_property": ["Our DFT code, r²SCAN single point with Bader charges (10 atoms, 486 k-points): 7 s on 4 vCPUs (AMD EPYC)."]}}